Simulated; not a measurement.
{"formula": "C6H6IN", "space_group": "P3_2", "property": "orbital make-up of the electronic states", "method": {"name": "r²SCAN+rVV10, with Löwdin's projections of the states", "program": "our DFT code", "known_error": "In our tests on 61 crystals, our DFT code and VASP agreed within 0.05 eV on a centre and 1 point on a share nine times in ten, but another choice of orbitals often changes a share by 10 to 60% of itself, and typically moves a centre by 0.1 eV, or by 0.3 for an early metal's d and 0.7 for a metal's p."}, "notes": ["Our DFT code projects the states on free atoms' orbitals, made orthogonal by Löwdin's method, and our own script averages over energy, so counts and shares are approximate.", "A shell's centre is the mean energy of the middle 80% of its filled states, over all its element's atoms, and its marks are the means around their 10% and 90% points. Its count includes its share of the bonds, so a formally empty shell has one too.", "Energies are from the valence-band top, and states are counted down to −12 eV. A shell may have gaps between its marks, so its centre is a mean and needn't be a level. Weight in a distant band can pull a mark far out, and the centre too.", "The shares of the highest filled and the lowest empty state are means over any states that are degenerate with them. Those within 0.3 eV can differ, since a flatter band nearby can outweigh that state.", "The rest of the states lies in shells that aren't named, such as most elements' outer s, or in no orbital, as between the atoms.", "These states are calculated without spin–orbit coupling, which would split I 5p.", "The remaining notes are on the crystal's structure and ground state.", "In a crystal of molecules, the gap in r²SCAN+rVV10 was typically 35 to 45% narrower than by G₀W₀ in our tests."], "caution": "Some of these results are doubtful; see the notes after them.", "values": {"filled_shells": {"C 2p": {"electrons_per_atom": 2.8, "centre_eV": -5.07, "lower_mark_eV": -9.6, "upper_mark_eV": -1.2}, "H 1s": {"electrons_per_atom": 0.6, "centre_eV": -6.55, "lower_mark_eV": -10.0, "upper_mark_eV": -3.7}, "N 2p": {"electrons_per_atom": 4.1, "centre_eV": -5.68, "lower_mark_eV": -9.4, "upper_mark_eV": -0.8}, "I 5p": {"electrons_per_atom": 4.9, "centre_eV": -2.4, "lower_mark_eV": -5.1, "upper_mark_eV": -1.1}}, "shares_within_0.3_eV_of_the_valence_band_top_percent": {"C 2p": 62, "N 2p": 29, "I 5p": 5, "H 1s": 1, "the rest": 3}, "shares_within_0.3_eV_of_the_conduction_band_bottom_percent": {"C 2p": 51, "I 5p": 23, "H 1s": 4, "N 2p": 1, "the rest": 21}, "shares_of_the_highest_filled_state_percent": {"C 2p": 63, "N 2p": 29, "I 5p": 6, "the rest": 2}, "shares_of_the_lowest_empty_state_percent": {"C 2p": 80, "I 5p": 5, "H 1s": 2, "the rest": 13}}, "structure": {"cell": {"a": 11.159, "c": 4.441}, "sites": [["C", "3a", 0.005, 0.3203, 0], ["C", "3a", 0.0662, 0.2492, 0.1291], ["C", "3a", 0.0747, 0.4259, 0.7917], ["C", "3a", 0.0884, 0.7976, 0.3753], ["C", "3a", 0.1239, 0.7273, 0.17], ["C", "3a", 0.2092, 0.4645, 0.7081], ["H", "3a", 0.0237, 0.4777, 0.6934], ["H", "3a", 0.0582, 0.1143, 0.4482], ["H", "3a", 0.0482, 0.6217, 0.111], ["H", "3a", 0.2199, 0.0763, 0.7862], ["H", "3a", 0.2536, 0.2406, 0.1473], ["H", "3a", 0.2627, 0.5457, 0.543], ["N", "3a", 0.1428, 0.0034, 0.6585], ["I", "3a", 0.4662, 0.1953, 0.4734]], "relaxed_in": "r²SCAN+rVV10", "starting_structure": "a measured one from the Crystallography Open Database"}, "ground_state": {"method": "r²SCAN+rVV10", "program": "our DFT code", "energy_above_hull_meV_per_atom": 246, "magnetic_order": "none"}, "notes_on_the_results": {"notes": ["What a shell has below the lowest energy that is counted, as in the 2s bands of N, O and F, is left out, so its count can be short. That limit may run through a band here, so the marks and centres of H 1s may depend on it."]}, "run_times": {"this_property": ["Our DFT code, r²SCAN+rVV10 single point with density of states (42 atoms, 54 k-points, 468-point k-mesh for the density of states): 82 s on 16 vCPUs (AMD EPYC)."]}}